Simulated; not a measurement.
{"material": "amorphous LaYO₃ on 4H-SiC", "family": "amorphous insulators on GaN and silicon carbide", "design": {"channel": "4H-SiC", "host": "Y", "guest": "La", "share": 0.5, "nitrogen": 0}, "what": "one cell of amorphous LaYO₃", "formula": "La19Y19O57", "method": "Quenched from the melt with the learned potential PET-MAD, which also gave the vibrations, and relaxed with its cell in r²SCAN (our DFT code). The gap with vibrations is from one snapshot, so its difference from the gap at rest is noisy. A gap is at Γ. It passes over one filled level for every 20 anions, and up to as many empty ones that are spread over fewer than ten atoms. The optical permittivity is from r²SCAN in VASP.", "check_against_measurements": {"summary": "Barriers for holes were compared with 18 photoemission values from three groups, mostly of simple oxides on GaN. A change of insulator within one group's values was 0.63 eV off, against 1.03 eV for predicting no change, but among the metal oxides alone it was hardly better than predicting no change. Barriers for electrons failed the same check (1.6 eV off, no better than no change), and oxynitrides, the interface's own dipole and the other properties are unchecked.", "properties": {"barrier for holes": {"bar": "missed, with an error in a change of 0.63 eV, where 0.5 was allowed and predicting no change gives 1.03", "least_change_taken_as_resolved": "0.65 eV"}}, "failed": {"barrier for electrons": "an error in a change of 1.63 eV, against a bar of 0.50 and 1.60 for predicting no change"}}, "known_limit": "Against 12 measured cases on GaN and SiC, ten of this method's conduction edges were within about 0.8 eV, as often high as low. MgO's was about 3 eV too low, and that of an oxide of Al and Ti 1.5 eV too high. So a change in the barrier for electrons between insulators was no better than predicting none.", "caveats": ["By our own rule, a cell is partly crystallised if its cations' strongest Bragg peak is over half a perfect crystal's. Glassy ones have 0.15 to 0.4 of it, and some lie between.", "The hybrid's gaps of these glasses can miss those of real films by about 2 eV either way. Silica's is 9.9 eV against a measured 8.9 (Afanas'ev and Stesmans, 2000), and MgO's barriers on GaN are 2.3 eV for holes and 0.1 for electrons, against a measured 1.2 and 2.8 (Supardan and colleagues, 2019)."], "quench_ps": 13.8, "partly_crystallised": false, "density_g_cm3": 5.519, "optical_permittivity_zz": 4.012, "gap_ev": {"r2scan": 3.783, "hse06": 4.761, "dielectric_dependent_pbe0": 5.487, "dielectric_dependent_pbe0_with_vibrations": 5.405}, "cations": {"La": {"anions_around": 6.158, "median_bond_angstrom": 2.452}, "Y": {"anions_around": 5.947, "median_bond_angstrom": 2.278}}, "largest_force_left_ev_angstrom": 0.03, "structure_from_learned_potential": {"lattice_angstrom": [[11.64, 0.0, 0.0], [0.0, 11.64, 0.0], [0.0, 0.0, 11.64]], "sites_fractional": [["O", 0.9398, 0.9435, 0.5891], ["La", 0.021, 0.5424, 0.9618], ["O", 0.3045, 0.4859, 0.2001], ["O", 0.4225, 0.3068, 0.0849], ["La", 0.1678, 0.8822, 0.9707], ["O", 0.8025, 0.4774, 0.5973], ["O", 0.8886, 0.3761, 0.981], ["O", 0.6077, 0.7106, 0.8415], ["O", 0.7432, 0.28, 0.4447], ["O", 0.7465, 0.969, 0.8379], ["O", 0.7692, 0.7517, 0.6197], ["O", 0.764, 0.0566, 0.3654], ["O", 0.4352, 0.4846, 0.8846], ["Y", 0.5814, 0.3865, 0.987], ["La", 0.2848, 0.4183, 0.0045], ["La", 0.997, 0.7448, 0.2199], ["O", 0.4855, 0.7552, 0.1646], ["Y", 0.6504, 0.4351, 0.4749], ["O", 0.6621, 0.3044, 0.1479], ["O", 0.5368, 0.2367, 0.8813], ["Y", 0.778, 0.8927, 0.4608], ["La", 0.1483, 0.0283, 0.2393], ["La", 0.6735, 0.117, 0.1902], ["Y", 0.3425, 0.1798, 0.4903], ["O", 0.262, 0.0357, 0.8649], ["Y", 0.6139, 0.1092, 0.7802], ["O", 0.7683, 0.1999, 0.7134], ["O", 0.5033, 0.3177, 0.4913], ["O", 0.985, 0.9117, 0.854], ["O", 0.2993, 0.593, 0.5912], ["Y", 0.3728, 0.1412, 0.994], ["La", 0.5181, 0.8537, 0.9941], ["O", 0.4881, 0.1479, 0.6411], ["Y", 0.8068, 0.4249, 0.163], ["O", 0.6993, 0.4627, 0.8524], ["O", 0.6005, 0.8217, 0.3911], ["Y", 0.1147, 0.9801, 0.5125], ["Y", 0.6285, 0.1454, 0.4935], ["O", 0.7218, 0.8064, 0.0614], ["O", 0.1393, 0.6848, 0.0506], ["O", 0.3314, 0.7939, 0.8744], ["O", 0.5087, 0.1196, 0.3503], ["Y", 0.6338, 0.8565, 0.7139], ["Y", 0.8829, 0.0496, 0.7342], ["O", 0.2755, 0.3022, 0.6344], ["O", 0.0473, 0.1083, 0.3952], ["Y", 0.1839, 0.715, 0.4805], ["La", 0.4524, 0.3419, 0.7122], ["Y", 0.184, 0.1847, 0.7677], ["O", 0.2714, 0.3046, 0.361], ["O", 0.1951, 0.1459, 0.0815], ["Y", 0.8537, 0.9306, 0.9968], ["O", 0.7667, 0.5057, 0.3294], ["La", 0.2994, 0.6861, 0.1907], ["Y", 0.7114, 0.5892, 0.7123], ["O", 0.0435, 0.6298, 0.5827], ["La", 0.9727, 0.7714, 0.7039], ["O", 0.8852, 0.6015, 0.1024], ["La", 0.9098, 0.5684, 0.4489], ["La", 0.4773, 0.6775, 0.4872], ["O", 0.0951, 0.8489, 0.3712], ["O", 0.013, 0.912, 0.1105], ["La", 0.4382, 0.9339, 0.2951], ["O", 0.5359, 0.5405, 0.3548], ["La", 0.8682, 0.3561, 0.7776], ["Y", 0.1349, 0.4111, 0.2796], ["La", 0.4447, 0.364, 0.2814], ["La", 0.1502, 0.4519, 0.6059], ["La", 0.9989, 0.2218, 0.0415], ["O", 0.8324, 0.0982, 0.0654], ["O", 0.3368, 0.7539, 0.3741], ["O", 0.0227, 0.3895, 0.4503], ["O", 0.5533, 0.5352, 0.6278], ["La", 0.6628, 0.6792, 0.248], ["O", 0.2838, 0.022, 0.3914], ["O", 0.6508, 0.535, 0.0927], ["Y", 0.7414, 0.6383, 0.9702], ["O", 0.2357, 0.0737, 0.6244], ["O", 0.278, 0.8941, 0.1453], ["O", 0.6885, 0.9958, 0.6016], ["O", 0.9974, 0.1816, 0.8146], ["La", 0.4041, 0.6448, 0.7705], ["O", 0.1778, 0.8366, 0.6306], ["O", 0.1047, 0.402, 0.0864], ["O", 0.5044, 0.9628, 0.8218], ["O", 0.3026, 0.2739, 0.8731], ["Y", 0.3375, 0.9348, 0.7208], ["O", 0.8783, 0.6373, 0.8341], ["O", 0.463, 0.8021, 0.6479], ["Y", 0.9154, 0.2345, 0.3958], ["O", 0.5069, 0.0263, 0.0969], ["O", 0.8414, 0.7469, 0.3473], ["O", 0.1056, 0.5975, 0.3296], ["O", 0.074, 0.4309, 0.787], ["O", 0.9445, 0.3024, 0.2276]]}, "structure_after_r2scan": {"lattice_angstrom": [[11.604, -0.252, -0.129], [-0.252, 11.886, 0.128], [-0.129, 0.128, 11.44]], "sites_fractional": [["O", 0.9407, 0.9484, 0.5862], ["La", 0.0225, 0.5513, 0.9792], ["O", 0.3104, 0.4759, 0.1966], ["O", 0.417, 0.289, 0.0818], ["La", 0.1692, 0.8881, 0.9779], ["O", 0.8046, 0.484, 0.6024], ["O", 0.8797, 0.3862, 0.9772], ["O", 0.6081, 0.7078, 0.8397], ["O", 0.7494, 0.2853, 0.4605], ["O", 0.7428, 0.9645, 0.8383], ["O", 0.7647, 0.7607, 0.6237], ["O", 0.7723, 0.0658, 0.3725], ["O", 0.4223, 0.4723, 0.8872], ["Y", 0.569, 0.3893, 0.9857], ["La", 0.2611, 0.3792, 0.9969], ["La", 0.9985, 0.7602, 0.2267], ["O", 0.4779, 0.762, 0.1627], ["Y", 0.6505, 0.4353, 0.4753], ["O", 0.6444, 0.3141, 0.1575], ["O", 0.5452, 0.2353, 0.8844], ["Y", 0.7773, 0.8929, 0.4605], ["La", 0.1693, 0.0823, 0.2304], ["La", 0.6879, 0.1303, 0.1883], ["Y", 0.3452, 0.1747, 0.4875], ["O", 0.2624, 0.0266, 0.8627], ["Y", 0.6123, 0.1069, 0.7888], ["O", 0.7614, 0.1982, 0.7128], ["O", 0.5011, 0.3137, 0.48], ["O", 0.9836, 0.9184, 0.8507], ["O", 0.2978, 0.5848, 0.6028], ["Y", 0.3808, 0.1268, 0.9936], ["La", 0.531, 0.8564, 0.9953], ["O", 0.4929, 0.1498, 0.6412], ["Y", 0.7995, 0.4269, 0.1646], ["O", 0.6907, 0.4631, 0.846], ["O", 0.6027, 0.8203, 0.3921], ["Y", 0.1149, 0.9759, 0.5019], ["Y", 0.6329, 0.1465, 0.4976], ["O", 0.7291, 0.8006, 0.0632], ["O", 0.1375, 0.703, 0.0735], ["O", 0.3295, 0.7882, 0.8818], ["O", 0.516, 0.1144, 0.3477], ["Y", 0.6292, 0.8579, 0.7121], ["Y", 0.8768, 0.0503, 0.7269], ["O", 0.2674, 0.297, 0.6221], ["O", 0.0508, 0.1104, 0.3876], ["Y", 0.1879, 0.7111, 0.4904], ["La", 0.4497, 0.3368, 0.7119], ["Y", 0.1851, 0.1668, 0.7617], ["O", 0.2709, 0.2702, 0.3304], ["O", 0.1801, 0.1868, 0.0483], ["Y", 0.8571, 0.9313, 0.9954], ["O", 0.7656, 0.5055, 0.3309], ["La", 0.3029, 0.6646, 0.1961], ["Y", 0.7118, 0.5952, 0.7101], ["O", 0.0441, 0.6221, 0.593], ["La", 0.9737, 0.7763, 0.7014], ["O", 0.883, 0.604, 0.1123], ["La", 0.9231, 0.5566, 0.4438], ["La", 0.479, 0.6748, 0.4881], ["O", 0.0905, 0.8341, 0.3864], ["O", 0.0194, 0.9285, 0.114], ["La", 0.439, 0.9361, 0.2902], ["O", 0.5351, 0.5435, 0.3537], ["La", 0.8476, 0.3572, 0.7727], ["Y", 0.1499, 0.4111, 0.2919], ["La", 0.4549, 0.3543, 0.2711], ["La", 0.1498, 0.4508, 0.6345], ["La", 0.9786, 0.2298, 0.0343], ["O", 0.8238, 0.0973, 0.0419], ["O", 0.3359, 0.7529, 0.3735], ["O", 0.0249, 0.3837, 0.4456], ["O", 0.5565, 0.5317, 0.6213], ["La", 0.6658, 0.6784, 0.2499], ["O", 0.2836, 0.02, 0.3858], ["O", 0.6467, 0.535, 0.0905], ["Y", 0.744, 0.6392, 0.9714], ["O", 0.2415, 0.0643, 0.6197], ["O", 0.2976, 0.9732, 0.1211], ["O", 0.694, 0.9972, 0.6024], ["O", 0.9964, 0.1943, 0.7904], ["La", 0.4017, 0.6412, 0.7849], ["O", 0.1724, 0.8336, 0.6352], ["O", 0.0845, 0.406, 0.1135], ["O", 0.5013, 0.9587, 0.8182], ["O", 0.3169, 0.2557, 0.8545], ["Y", 0.3331, 0.9236, 0.722], ["O", 0.883, 0.6413, 0.8393], ["O", 0.4553, 0.7967, 0.6479], ["Y", 0.9087, 0.2212, 0.3961], ["O", 0.535, 0.0267, 0.09], ["O", 0.8394, 0.7479, 0.3521], ["O", 0.1217, 0.5948, 0.3361], ["O", 0.1221, 0.4519, 0.8328], ["O", 0.8887, 0.2682, 0.2171]]}, "run_times": ["r²SCAN and HSE06 on the channel's crystal in our DFT code (8 atoms): 8 s on 16 vCPUs (Intel Xeon).", "melt, quench and vibrations of the glass with PET-MAD, 6 runs (95 atoms): 1,310 to 1,797 s each on 4 vCPUs (AMD EPYC).", "r²SCAN relaxation of the glass in our DFT code, 6 runs (95 atoms): 314 to 618 s each on 16 vCPUs (AMD EPYC, Intel Xeon).", "levels of the glass in our DFT code, once with HSE06 and twice with dielectric-dependent PBE0, 6 runs (95 atoms): 247 to 301 s each on 16 vCPUs (AMD EPYC).", "melt and quench of the insulator on the channel with PET-MAD, 10 runs (270 atoms): 1,211 to 9,970 s each on 16 vCPUs (AMD EPYC).", "r²SCAN relaxation of the stack in our DFT code, 10 runs (366 atoms): 231 to 517 s each on 16 vCPUs (AMD EPYC, Intel Xeon)."]}